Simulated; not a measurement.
{"formula": "Ba8ZrTi7O24", "space_group": "I4mm", "property": "surface energy and band edges", "of": {"face": "(0 0 1)", "terminations": ["8 O, with 4 Ti at 0.13 Å beneath it as cut", "Ba4O, with 3 O at 0.15 Å beneath it as cut"]}, "method": {"name": "r²SCAN on a slab", "program": "dft"}, "notes": ["Those differ slightly, which adds to the error of any difference between the runs, and can by itself fail a check.", "The cut breaks 24.9 Ba–O (2.78 to 2.81 Å) and 6.2 Ti–O (2.09 to 2.27 Å) bonds per nm², for the two new faces together.", "The slab's two sides differ, so its energy and stress are their means, and any pair of numbers is in the order of the terminations.", "The slab is bare and stoichiometric. A learned potential (PET-OMat) chose its cut.", "The remaining notes are on the crystal's structure and ground state.", "The gap in r²SCAN is typically 20 to 30% too narrow, by our tests."], "caution": "Some of these results are doubtful; see the notes after them.", "values": {"mean_surface_energy_J_per_m2": null, "ionisation_energy_eV": null, "electron_affinity_eV": null}, "structure": {"cell": {"a": 8.01, "c": 16.438}, "sites": [["Ba", "8c", 0.2455, 0.2455, 0], ["Ba", "8c", 0.2481, 0.2481, 0.2528], ["Zr", "2a", 0, 0, 0.6266], ["Ti", "2a", 0, 0, 0.1312], ["Ti", "2a", 0, 0, 0.3795], ["Ti", "2a", 0, 0, 0.8773], ["Ti", "4b", 0, 0.5, 0.1321], ["Ti", "4b", 0, 0.5, 0.381], ["O", "2a", 0, 0, 0.2433], ["O", "2a", 0, 0, 0.4918], ["O", "2a", 0, 0, 0.7503], ["O", "2a", 0, 0, 0.9914], ["O", "4b", 0, 0.5, 0.2431], ["O", "4b", 0, 0.5, 0.4911], ["O", "8d", 0.2487, 0, 0.1222], ["O", "8d", 0.2489, 0, 0.3712], ["O", "8d", 0.2512, 0, 0.8719], ["O", "8d", 0.2592, 0, 0.6199]], "relaxed_in": "r²SCAN", "starting_structure": "an ordered model of a disordered alloy, made by putting other elements into a structure from the Materials Project or the Crystallography Open Database and relaxing it with the learned potential PET-OMat", "slab": {"atoms": 120, "thickness_A": 24.7, "surface_cell": {"a": 8.01, "b": 8.01, "gamma": 90.0}}}, "ground_state": {"method": "r²SCAN", "program": "dft", "energy_above_hull_meV_per_atom": 5, "magnetic_order": "none"}, "notes_on_the_results": {"notes": ["As cut, the slab has an electric field inside, from a polar cut or from charge that passes between its sides, and it wasn't relaxed. Another termination of this face needn't have one. Such a field tilts a slab's levels, and makes its energy depend on its thickness. So its figures are unreliable, and none is given as a value."], "on_the_method": {"known_error": "None applies, since it gives no value."}}, "run_times": {"this_property": ["The learned potential PET-OMat, first guess at the structure, which DFT may not use (40 atoms): 14 s on 4 vCPUs (AMD EPYC).", "The learned potential PET-OMat, screening and relaxations of candidate slabs, 6 runs: from 76 s (at most 128 atoms, 1 face) to 8.7 min (at most 200 atoms, 5 faces) on 16 vCPUs, summing to 23 min.", "r²SCAN single point, 20 runs: from 22 s (120 atoms, 2 k-points, cell with vacuum) to 7.6 min (200 atoms, 9 k-points, cell with vacuum) on 16 vCPUs (AMD EPYC), summing to 62 min.", "r²SCAN single point, 6 runs (40 atoms): from 24 s (3×3×3 k-mesh) to 76 s (54 k-points) on 4 vCPUs (AMD EPYC), summing to 4.6 min.", "r²SCAN single point, 2 runs (200 atoms, 28 k-points, cell with vacuum): 14 to 16 min each on 32 vCPUs (AMD EPYC).", "r²SCAN relaxation in a fixed cell, 4 runs (cell with vacuum): from 39 s (80 atoms, 4 k-points, 6 steps) to 2.5 min (200 atoms, 2 k-points, 8 steps) on 16 vCPUs, summing to 6.7 min.", "r²SCAN single point with band energies, 2 runs (cell with vacuum): 2.7 min (120 atoms, 9 k-points, bands at 10 k-points) and 8.9 min (200 atoms, 6 k-points, bands at 14 k-points) on 16 vCPUs (AMD EPYC).", "r²SCAN single point with band energies (40 atoms, 16 k-points, bands at 1 k-point): 33 s on 4 vCPUs (Intel Xeon).", "HSE06 single point (40 atoms, 16 k-points): 31 s on 16 vCPUs (AMD EPYC).", "HSE06 single point (120 atoms, 2 k-points, cell with vacuum): 54 min on 32 vCPUs (Intel Xeon).", "HSE06 single point (80 atoms, 4 k-points, cell with vacuum): 63 min on 16 vCPUs (AMD EPYC).", "r²SCAN single point, 4 runs (120 atoms, cell with vacuum): from 3.1 min (9 k-points) to 12 min (49 k-points) on 16 vCPUs, summing to 31 min.", "Together these used 98 vCPU-hours.", "These runs were for 9 cuts of its faces together."]}}